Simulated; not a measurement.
{"formula": "Cs2CrO4", "space_group": "Pnma", "property": "relaxed structure and ground state", "method": {"name": "PBE", "program": "dft", "in_general": "The crystal is relaxed with density functional theory in a plane-wave PAW code, using PBE, a GGA functional, with spin. DFT starts from a learned potential's guess (PET-MAD or PET-OMat) where that lies near the starting structure, and from the starting structure too where the guess goes far. A few collinear magnetic orders are tried wherever a moment survives, and the relaxation keeps the starting symmetry unless such an order lowers it. All this is at 0 K, for perfectly ordered crystals, without zero-point energy, spin–orbit coupling, a Hubbard U or long-range dispersion forces."}, "values": {"volume_Å3_per_atom": 22.56, "density_g_per_cm3": 4.01, "formation_energy_eV_per_atom": -2.055, "band_gap_eV": 3.11, "least_direct_gap_eV": 3.11, "magnetic_order": "none"}, "structure": {"cell": {"a": 8.581, "b": 6.419, "c": 11.468}, "sites": [["Cs", "4c", 0.0092, 0.25, 0.1956], ["Cs", "4c", 0.3297, 0.25, 0.9154], ["Cr", "4c", 0.2687, 0.25, 0.5806], ["O", "4c", 0.2067, 0.25, 0.4431], ["O", "4c", 0.4612, 0.25, 0.5832], ["O", "8d", 0.2023, 0.0382, 0.647]], "relaxed_in": "PBE", "starting_structure": "a measured one from the Crystallography Open Database", "before_relaxation": {"space_group": "Pnma", "cell": {"a": 8.363, "b": 6.226, "c": 11.135}, "sites": [["Cs", "4c", 0.019, 0.25, 0.2], ["Cs", "4c", 0.322, 0.25, 0.917], ["Cr", "4c", 0.242, 0.25, 0.583], ["O", "4c", 0.178, 0.25, 0.447], ["O", "4c", 0.433, 0.25, 0.583], ["O", "8d", 0.178, 0.039, 0.65]]}}, "measured": ["Measured at an unlisted temperature: a = 8.363 Å, b = 6.226 Å and c = 11.135 Å (Miller, Zeitschrift für Kristallographie, 1938; COD 1010443). Cells that old were often given in kX units, and so may be 0.2% too short. The relaxed volume is 8.9% larger. In the measured cell, the relaxed fractional coordinates put every atom within 0.25 Å of its measured place."], "notes_on_the_results": {"notes": ["Relaxed Cs₂CrO₄: space group Pnma, 28 atoms in the primitive cell, 22.56 Å³ per atom, 4.01 g/cm³", "Neighbours: Cs1 has 9 O at 3.04 to 3.47 Å. Cs2 has 10 O at 3.16 to 3.62 Å [1 more O at 3.97 Å]. Cr has 4 O (1 at 1.65 and 3 at 1.66 Å) [CrO₄ tetrahedron]. O1 has 1 Cr at 1.66 Å and 5 Cs at 3.04 to 3.62 Å. O2 has 1 Cr at 1.65 Å and 4 Cs (1 at 3.16, 1 at 3.22 and 2 at 3.47 Å). O3 has 1 Cr at 1.66 Å and 5 Cs at 3.14 to 3.55 Å. The shortest Cs–Cr distance is 3.77 Å.", "DFT ends in this structure both from the starting structure and from a learned potential's guess.", "Formation energy: −2.055 eV per atom, from bcc Cs (space group Im-3m), antiferromagnetic bcc Cr (space group Im-3m) and O₂ molecules.", "Magnetism: no moments survive from a start with parallel spins.", "Band gap (PBE): 3.11 eV, direct, at Γ. The valence bands are as high at a point near k = (0, 0.27, 0), to within 0.01 eV. Here k is in the reciprocal axes of the conventional cell."]}, "run_times": {"this_calculation": ["The learned potential PET-OMat, first guess at the structure, which DFT may not use (28 atoms): 9 s on 4 vCPUs (AMD EPYC).", "PBE single point, 3 runs (28 atoms): from 60 s (18 k-points, spin-polarised) to 64 s (72 k-points) on 4 vCPUs (AMD EPYC), summing to 3.1 min.", "PBE relaxation, 2 runs (28 atoms, 6 steps): 52 s (12 k-points) and 65 s (18 k-points) on 4 vCPUs (AMD EPYC).", "PBE single point with band energies, 2 runs (28 atoms, 18 k-points): 7 s (bands at 22 k-points) and 9 s (bands at 55 k-points) on 16 vCPUs (AMD EPYC).", "Together these used 25 vCPU-minutes."]}}